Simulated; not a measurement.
{"formula": "La6CN2", "space_group": "C2/m", "property": "magnetic moments under pressure", "method": {"name": "r²SCAN+rVV10, from cells of slightly less and more volume with the shape and atoms relaxed, at 0 K", "program": "dft", "known_error": "In our tests of r²SCAN on three strongly magnetic metals, the net moment's fall with pressure was within 12% of the measured one in two of them, but three times too small in YFe₂, and in 29 crystals whose d ln m/d ln V was 1 or more, another meta-GGA found no magnetic order in half, and typically differed by a factor of two in the rest."}, "notes": ["Its molecules, chains or layers are only weakly bound to one another, so the modulus, and any slope per GPa, is rough.", "The remaining notes are on the crystal's structure and ground state.", "r²SCAN+rVV10 can give a metal moments that are too large, or that the real one lacks, and can choose the wrong order."], "structure": {"cell": {"a": 17.902, "b": 3.718, "c": 7.586, "beta": 109.71}, "sites": [["La", "4i", 0.1538, 0, 0.0904], ["La", "4i", 0.1819, 0, 0.5743], ["La", "4i", 0.4822, 0, 0.752], ["C", "2a", 0, 0, 0], ["N", "4i", 0.3303, 0, 0.6641]], "relaxed_in": "r²SCAN+rVV10", "starting_structure": "a calculated one from the Alexandria database"}, "values": {"log_moment_slope_with_log_volume": 0.85, "hydrostatic_bulk_modulus_GPa": 42.4}, "ground_state": {"method": "r²SCAN+rVV10", "program": "dft", "energy_above_hull_meV_per_atom": 11, "magnetic_order": "ferromagnetic", "kind_of_order_is_decided_in_this_method": false}, "notes_on_the_results": {"notes": ["With 2% less and more volume (steps of 0.02 in ln V), and the shape and atoms relaxed, in the same magnetic order, the pressure changes by +0.88 and −0.82 GPa, which is a bulk modulus of 42.4 GPa. Each 1% of volume changes a by 0.15%, b by 0.30% and c by 0.60%, and the angles too.", "The integral of the spin density's size, which is 0.27 μB per atom, changes by −1.83% when squeezed and by +1.55% when stretched, so d ln m/d ln V is 0.85. The net moment changes by −0.027 and +0.043 μB per formula unit."]}, "run_times": {"this_property": ["r²SCAN+rVV10 relaxation in a fixed cell, 9 runs (9 atoms, 405 k-points, spin-polarised): from 47 s (1 step) to 90 s (3 steps) on 16 vCPUs (AMD EPYC), summing to 10 min."]}}